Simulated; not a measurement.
{"formula": "SnHPO4", "space_group": "P2_1/c", "property": "point defect", "of": {"defect": "S on O's site", "site": ["O", "4e", 0.4878, 0.0805, 0.7699]}, "method": {"name": "r²SCAN+rVV10 supercell at one k-point, searched from several starting structures in PBEsol, relaxed in VASP, given its energies by single points in our DFT code, corrected for its size, and set against HSE06's band edges", "program": "VASP 6.6.1 for the supercells' structures, with our DFT code for their energies, our DFT code for the band edges and the permittivity, and pydefect 0.10.1 for the correction", "known_error": "This sort of defect wasn't checked systematically, but donors' levels deeper than 0.1 eV were 0.4 eV from measured ones on average, and anion vacancies' 0.6 eV, and localised holes were up to 0.8 eV too deep; formation energies were 0.5 eV off for Schottky and Frenkel pairs, nearly all in halides, and a like calculation of neutral oxygen vacancies was 0.8 eV off. All those tests but the oxygen vacancies' had VASP's energies for the supercells, and not our DFT code's. The cells weren't relaxed again in our DFT code, which would usually change the energies only slightly. A capture's relaxation and emission peak are more sensitive to that."}, "notes": ["Charges from +2 to −2 were calculated, in a supercell of 112 atoms whose images lie 10.1 Å apart. There, at one mean-value k-point, away from Γ, VASP relaxed 17 defect structures with PBEsol, and then, with r²SCAN+rVV10, the best at each charge that the defect held. A relaxation stops, often at its first step in the second functional, once it is predicted to gain under 4 meV more in the first or 8 meV in the second, and that gain is counted. One that runs out of steps may have up to 50 meV left. The size correction (after Kumagai and Oba) uses a static permittivity of 10 to 44 by axis. Of three sites it is on the one that is lowest at a charge of 0, by 0.14 and 0.47 eV in PBEsol. Its other charges were started only there, and on another site its levels may differ. Of the four sites that O has, only three were calculated.", "The remaining notes are on the crystal's structure and ground state.", "The gap in r²SCAN+rVV10 is typically 20 to 30% too narrow, by our tests."], "caution": "Some of these results are doubtful; see the notes after them.", "structure": {"cell": {"a": 4.595, "b": 13.431, "c": 5.753, "beta": 98.37}, "sites": [["Sn", "4e", 0.0609, 0.1552, 0.119], ["H", "4e", 0.4118, 0.0131, 0.7093], ["P", "4e", 0.4184, 0.6506, 0.9251], ["O", "4e", 0.186, 0.7183, 0.7864], ["O", "4e", 0.3127, 0.2135, 0.4658], ["O", "4e", 0.3039, 0.59, 0.1151], ["O", "4e", 0.4878, 0.0805, 0.7699]], "relaxed_in": "r²SCAN+rVV10", "starting_structure": "a measured one from the Crystallography Open Database"}, "values": {"host_band_gap_eV": 4.45, "stable_charges": [2, 1, 0], "transition_levels": [{"charges": "+2/+1", "above_valence_band_eV": null, "below_conduction_band_eV": null}, {"charges": "+1/0", "above_valence_band_eV": 1.44, "below_conduction_band_eV": 3.01, "kind": "hole localised at the defect"}], "formation_energy_with_fermi_level_at_valence_band_top_eV": {"+2": null, "+1": -0.45, "0": 0.99}, "formation_energy_with_fermi_level_in_mid_gap_eV": 0.99, "growth_for_these_energies": {"chemical_potentials_from_elements_at_0_K_eV": {"S": -0.55, "O": -2.93}, "in_equilibrium_with": ["solid SnS from the Materials Project", "solid SnPO₄ (structure by analogy)", "solid SnP₂O₇ from the Materials Project"]}, "unpaired_electrons": {"+2": null, "+1": 1, "0": 0}, "capture_of_a_carrier": {"charge_before": 1, "captures": "electron", "zero_phonon_line_eV": 3.01, "relaxation_energy_eV": 1.28, "mean_phonon_energy_meV": 79, "huang_rhys_factor": null, "classical_barrier_to_nonradiative_capture_eV": 0.59, "emission_peak_if_radiative_eV": 1.74, "emission_width_at_300_K_eV": 0.78}}, "ground_state": {"method": "r²SCAN+rVV10", "program": "our DFT code", "energy_above_hull_meV_per_atom": 0, "magnetic_order": "none"}, "notes_on_the_results": {"notes": ["Aligned by the mean electrostatic potential, HSE06's valence-band top lies 0.41 eV below r²SCAN+rVV10's, and its conduction-band bottom 0.34 eV above r²SCAN+rVV10's, whose gap is 3.70 eV with the supercell's settings. These values leave out spin–orbit coupling, which narrows the ground state's gap by 0.03 eV. Unless it is said below, a deep level stays put while those edges move, so its depth changes by that edge's shift.", "The formation energies and levels are from single points in our DFT code with r²SCAN+rVV10, at the same k-point, on the structures that VASP relaxed: the perfect cell's and the defect's at charges of +2, +1 and 0, and also as the trapped hole distorts it. The elements' energies are our DFT code's too, as the chemical potentials are. The structures, the spins, the orbitals that decide which states count and the relaxation that follows a capture are VASP's. So are r²SCAN's own gap and band edges above, and the energy by which the perfect crystal traps a carrier, which therefore compares only roughly with the energies here.", "The level (+2/+1) isn't settled, since if the localised hole comes out too deep, it comes out too near the valence band. At the level (+1/0) the hole is localised on a single Sn (one with 4 O and 1 S neighbours). Its energy is taken from the orbital that it empties, in the distorted cell with that orbital filled, since r²SCAN would spread it out, and moves with the valence-band top from r²SCAN to HSE06.", "At a charge of 0, it has 1 H at 1.74 Å and 1 P at 2.01 Å, where O had 1 H at 1.01 Å and 1 P at 1.57 Å, and lies 0.4 Å off the site. At a charge of +2, it has 1 H at 2.02 Å and 1 P at 2.14 Å, where O had 1 H at 1.01 Å and 1 P at 1.57 Å, and lies 0.9 Å off the site, and 2 O atoms have moved 0.7 to 0.9 Å off their sites. At a charge of +1 the defect has the localised hole. 48% of its orbital is on one Sn, with 18% on one S and 7% on one O nearby. The Sn's 4 bonds to O, of 2.19 to 2.54 Å, shorten by between 0.11 and 0.20 Å, and its bond to S, of 3.03 Å, shortens by 0.27 Å. The Sn moves 0.25 Å relative to those neighbours.", "By these energies the crystal can't form from H₂ and O₂ at 1000 K and 1 bar (−0.71 eV for H and −1.10 eV for O), so the growth that needs the least of those gases is taken, whether or not it is the best.", "At a charge of +1 the defect can capture an electron from the conduction-band bottom, which frees 3.01 eV. The atoms then move, by 4.5 amu^½ Å in mass-weighted distance, and give 1.28 eV to phonons, so the emission peaks at 1.74 eV. Of that relaxation, 0.40 eV is the correction for the cell's size, mostly for the ions' polarisation beyond it. The motion and its forces are only those within the cell. By the forces that set off that motion, the phonons' mean energy is 79 meV, and so the Huang–Rhys factor is 16. That makes the band 0.75 eV wide at half its height in the cold, and 0.78 eV at 300 K. The two states' parabolas cross 0.59 eV up, which is the classical barrier to capture without light. Any error in HSE06's gap passes into these energies. Stiff modes rule the phonons' mean energy, and far softer ones the atoms' motion, so that Huang–Rhys factor can't be trusted. The electron is taken from its band's edge, though by this method it first traps itself in this crystal, by 0.52 eV, which would lower the zero-phonon line by as much. In our tests in GaN, this method's emission peaks were 0.15 to 0.9 eV too low.", "By this method a hole also traps itself in the perfect crystal, by 0.87 eV, so no more than the rest of its depth binds it to the defect.", "With the Fermi level near enough to the valence-band top its energy is below zero, so it would form until it had pushed the Fermi level back. The supercell's shape and volume were held, and the strain around this S reaches its images, so the formation energies may be too high or too low.", "The charge +1 came out stable by no more than this method's error, so it may not be stable at all. An electron that might trap itself beside it wasn't sought. Only the nearest neighbours are listed, so longer bonds may be left out. HSE06 often makes so wide a gap too narrow, by a few tenths of an eV or, in the widest, by over 2 eV, so levels may lie further from one edge or both than is given, and one just inside the true gap may be missed. The edges' error also passes into the formation energies of charged states, and of those with a shallow or localised carrier.", "With two or more holes, this defect may have a lower structure than the search found, since the atoms around it can then bond or move in more ways than were tried. So the values that this is likeliest to change aren't given, and the others are for the structures that were found."]}, "run_times": {"this_property": ["Our DFT code, r²SCAN single point (28 atoms, 30 k-points): 19 s on 4 vCPUs (AMD EPYC).", "Our DFT code, r²SCAN single point (28 atoms, 112 k-points): 16 s on 16 vCPUs (AMD EPYC).", "Our DFT code, r²SCAN single point with band energies, 2 runs (28 atoms, 30 k-points): 16 s (bands at 72 k-points) and 17 s (bands at 17 k-points) on 16 vCPUs.", "Our DFT code, HSE06 single point (28 atoms, 16 k-points): 72 s on 16 vCPUs (AMD EPYC).", "Our DFT code, r²SCAN single point with band energies (28 atoms, 72 k-points, bands at 4 k-points): 16 s on 16 vCPUs (AMD EPYC).", "Our DFT code, r²SCAN DFPT Γ-point phonons, permittivity and Born charges with their ground state (28 atoms, 30 k-points, further k-points of its own for the field's response): 73 s on 16 vCPUs (AMD EPYC).", "pydefect, finite-size charge corrections, 28 runs: 2 to 19 s each on 4 vCPUs (AMD EPYC), summing to 3.3 min.", "Our DFT code, r²SCAN+rVV10 single point, 5 runs (112 atoms, 1 k-point): from 98 s to 3.3 min (spin-polarised, charged cell) on 4 vCPUs (Intel Xeon), summing to 10 min.", "Our DFT code, r²SCAN+rVV10 single point with band energies, 2 runs (28 atoms, 72 k-points): 74 s (bands at 14 k-points) and 75 s (bands at 4 k-points) on 4 vCPUs (Intel Xeon).", "Its runs, timed or not, include those on the perfect crystal, and any on an element, but not those behind its hull of competing phases."]}}